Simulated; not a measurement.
{"formula": "Ti11O18", "space_group": "P1", "property": "relaxed structure and formation energy", "method": {"name": "r²SCAN+U (U = 1.4 eV on Ti)", "program": "dft", "known_error": "On oxides and halides with a U in our tests, it missed measured formation enthalpies by 0.03 eV per atom and volumes by 1% on average. Its competing phases and elements may have used any of our builds. Put on one zero, their energies agreed within 0.13 meV per atom in nine of ten, but about one magnetic run in fifty ended in another state."}, "notes": ["A learned potential took the relaxation's first steps, and DFT finished it. No distortion of lower symmetry was looked for, except any that an order of spins or orbitals brings, so the crystal may be unstable against one.", "The hull is built from a list of measured and predicted phases of these elements, in the same method. Most of those were relaxed by a learned potential and then loosely by DFT, which in a few left the potential's cell as it was.", "The energies of the metals with a U, and of O₂, F₂ and Cl₂, each have a shift that is fitted to measured formation enthalpies.", "A label such as Ti1 counts that element's sites, in the structure's order.", "The formation energy is relative to Ti's fitted energy and O₂'s fitted energy.", "Our list of phases has no other structure of this formula, so none was compared.", "In our tests on six oxides and oxyhalides of Ti or V with one d electron, the gap in r²SCAN with a U was 0.1 to 0.7 eV too narrow in three, but about 0.8 too wide in the three whose measured gaps are only 0.1 to 0.2 eV.", "r²SCAN+U can choose the wrong magnetic order, or give one to a crystal that really has none.", "A U can give moments to a compound with one d electron that really has none, as it does the metal SrVO₃, and VO₂, whose ions really pair."], "caution": "Some of these results are doubtful; see the notes after them.", "structure": {"cell": {"a": 5.517, "b": 7.548, "c": 8.842, "alpha": 113.27, "beta": 105.03, "gamma": 95.82}, "sites": [["Ti", "1a", 0, 0, 0], ["Ti", "1a", 0.0047, 0.495, 0.9945], ["Ti", "1a", 0.2622, 0.8775, 0.3459], ["Ti", "1a", 0.2665, 0.3868, 0.3393], ["Ti", "1a", 0.3359, 0.3374, 0.6632], ["Ti", "1a", 0.5766, 0.1899, 0.9806], ["Ti", "1a", 0.5955, 0.7074, 0.9918], ["Ti", "1a", 0.654, 0.6597, 0.3271], ["Ti", "1a", 0.6619, 0.1631, 0.3334], ["Ti", "1a", 0.9321, 0.0252, 0.6683], ["Ti", "1a", 0.9451, 0.5526, 0.6601], ["O", "1a", 0.0182, 0.3095, 0.1169], ["O", "1a", 0.0377, 0.3427, 0.4573], ["O", "1a", 0.0189, 0.3374, 0.7664], ["O", "1a", 0.2058, 0.0485, 0.5471], ["O", "1a", 0.2424, 0.0625, 0.8825], ["O", "1a", 0.2582, 0.0588, 0.2395], ["O", "1a", 0.341, 0.6203, 0.7766], ["O", "1a", 0.336, 0.6525, 0.4097], ["O", "1a", 0.369, 0.6745, 0.1342], ["O", "1a", 0.5615, 0.3607, 0.2184], ["O", "1a", 0.5688, 0.3712, 0.5255], ["O", "1a", 0.5949, 0.3955, 0.905], ["O", "1a", 0.651, 0.9681, 0.4373], ["O", "1a", 0.6899, 1.0088, 0.1036], ["O", "1a", 0.7255, 0.0341, 0.8139], ["O", "1a", 0.8888, 0.7242, 0.5524], ["O", "1a", 0.9133, 0.7132, 0.9017], ["O", "1a", 0.9086, 0.7099, 0.2014]], "relaxed_in": "r²SCAN+U (U = 1.4 eV on Ti)", "before_relaxation": {"source": "a calculated one from the Materials Project", "space_group": "P1", "cell": {"a": 5.47, "b": 7.442, "c": 8.747, "alpha": 113.07, "beta": 105.52, "gamma": 96.01}, "sites": [["Ti", "1a", 0, 0, 0], ["Ti", "1a", 0.0002, 0.4958, 0.9959], ["Ti", "1a", 0.2736, 0.8575, 0.3466], ["Ti", "1a", 0.2792, 0.366, 0.3334], ["Ti", "1a", 0.3304, 0.3333, 0.6605], ["Ti", "1a", 0.5997, 0.1761, 0.9787], ["Ti", "1a", 0.6031, 0.6902, 0.9898], ["Ti", "1a", 0.6585, 0.6604, 0.3263], ["Ti", "1a", 0.6612, 0.165, 0.3301], ["Ti", "1a", 0.9512, 0.0166, 0.6677], ["Ti", "1a", 0.9583, 0.5411, 0.6647], ["O", "1a", 0.0082, 0.3035, 0.1033], ["O", "1a", 0.0293, 0.3294, 0.4536], ["O", "1a", 0.0328, 0.3197, 0.7655], ["O", "1a", 0.2284, 0.0441, 0.5547], ["O", "1a", 0.2357, 0.0427, 0.8801], ["O", "1a", 0.2633, 0.0513, 0.2293], ["O", "1a", 0.3348, 0.6288, 0.7764], ["O", "1a", 0.3492, 0.6462, 0.4124], ["O", "1a", 0.3664, 0.6594, 0.1208], ["O", "1a", 0.5737, 0.3621, 0.2211], ["O", "1a", 0.5793, 0.3683, 0.5397], ["O", "1a", 0.5975, 0.3874, 0.8915], ["O", "1a", 0.6796, 0.9696, 0.437], ["O", "1a", 0.6957, 0.989, 0.1], ["O", "1a", 0.7259, 0.0087, 0.796], ["O", "1a", 0.9035, 0.7183, 0.5536], ["O", "1a", 0.9061, 0.6986, 0.8933], ["O", "1a", 0.9056, 0.6997, 0.203]]}}, "values": {"formation_energy_eV_per_atom": -3.17, "energy_above_hull_meV_per_atom": 37, "band_gap_eV": 0.73, "density_g_per_cm3": 4.25, "volume_Å3_per_atom": 10.96, "magnetic_order": "ferrimagnetic", "kind_of_order_is_decided_in_this_method": true, "net_moment_μB_per_formula_unit": 0.0, "dimensions_of_bonding": 3, "is_polar": true, "nearest_neighbours_Å": {"Ti–O": 1.8}, "neighbours": {"Ti1, Ti5, Ti7, Ti8, Ti9, Ti10 and Ti11": "6 O at 1.86 to 2.20 Å [TiO₆ octahedron, uneven bonds, angles 75 to 108°]", "Ti2": "6 O at 1.92 to 2.16 Å [TiO₆ octahedron, uneven bonds, angles 77 to 106°]", "Ti3, Ti4 and Ti6": "6 O at 1.80 to 2.32 Å [TiO₆ octahedron, uneven bonds, angles 75 to 105°]", "O1, O3, O6, O10 and O18": "4 Ti at 1.90 to 2.32 Å", "O2, O9, O11, O12, O13, O14 and O17": "4 Ti at 1.91 to 2.17 Å", "O4, O7, O15 and O16": "3 Ti at 1.86 to 2.10 Å", "O5 and O8": "3 Ti (1 at 1.80 to 1.81 and 2 at 2.02 to 2.10 Å)"}, "shortest_distances_of_other_pairs_Å": {"Ti–Ti": 2.83}, "lowest_mixture_of_other_formulas": [{"formula": "Ti3O5", "space_group": "Cmc2_1", "share_of_atoms": 0.828, "formation_energy_eV_per_atom": -3.22, "structure_is_from": "our own calculations"}, {"formula": "Ti2O3", "space_group": "Immm", "share_of_atoms": 0.172, "formation_energy_eV_per_atom": -3.146, "structure_is_from": "OQMD"}], "energy_above_that_mixture_meV_per_atom": 37}, "notes_on_the_results": {"notes": ["Through its 6 O, each Ti shares a face with 0 to 1 Ti, edges with 2 to 3 Ti, and corners with 7 to 9 Ti (Ti–O–Ti 116 to 148°).", "The Ti₃O₅ in the mixture lies 24 meV per atom below a measured form, which is in space group C2/m (COD 2310725).", "Its opposed Ti moments are equal, as in an antiferromagnet, and it counts as ferrimagnetic only because no symmetry relates their sites.", "Occupations of the d shells' natural orbitals, out of 1 for each spin, with U = 1.4 eV on Ti: Ti1, majority 0.90, 0.24, 0.20, 0.16, 0.13 and minority 0.22, 0.20, 0.11, 0.10, 0.08; Ti2, majority 0.91, 0.25, 0.20, 0.13, 0.11 and minority 0.22, 0.19, 0.11, 0.10, 0.07; Ti3, majority 0.29, 0.27, 0.21, 0.17, 0.16 and minority 0.28, 0.27, 0.20, 0.17, 0.14; Ti4, majority 0.30, 0.27, 0.24, 0.20, 0.17 and minority 0.28, 0.27, 0.18, 0.17, 0.15. Other sites are left out.", "The electrons with a U may settle in several states, and this is the lowest that a search found in this cell.", "Whether the band gap is direct is left open, since the calculated cell is nearly 3 copies of a smaller one, whose bands it folds together."]}, "run_times": {"relaxation_and_ground_state": ["The learned potential PET-MAD, first guess at the structure, which DFT may not use (29 atoms): 13 s on 4 vCPUs (AMD EPYC).", "r²SCAN+U single point, 66 runs: from 14 s (29 atoms, 24 k-points, spin-polarised, light settings) to 7.6 min (58 atoms, 80 k-points, spin-polarised) on 16 vCPUs, summing to 1.9 h.", "r²SCAN+U search for the lowest filling of the orbitals, 2 runs (29 atoms, 12 k-points, spin-polarised, light settings): 75 s to 11 min each on 4 vCPUs (AMD EPYC).", "r²SCAN+U relaxation, 6 runs: from 1.8 min (29 atoms, 80 k-points, 12 steps) to 8.3 min (58 atoms, 36 k-points, spin-polarised, 9 steps) on 16 vCPUs (AMD EPYC), summing to 33 min.", "r²SCAN+U single point with band energies, 2 runs (29 atoms, 160 k-points, spin-polarised): 2.0 min (bands at 37 k-points) and 3.6 min (bands at 186 k-points) on 16 vCPUs (AMD EPYC).", "Together these used 42 vCPU-hours."]}}